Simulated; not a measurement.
{"formula": "C30H44P2PtS2", "space_group": "P-1", "property": "orbital make-up of the electronic states", "method": {"name": "r²SCAN+rVV10, with Löwdin's projections of the states", "program": "our DFT code", "known_error": "In our tests on 61 crystals, our DFT code and VASP agreed within 0.05 eV on a centre and 1 point on a share nine times in ten, but another choice of orbitals often changes a share by 10 to 60% of itself, and typically moves a centre by 0.1 eV, or by 0.3 for an early metal's d and 0.7 for a metal's p."}, "notes": ["Our DFT code projects the states on free atoms' orbitals, made orthogonal by Löwdin's method, and our own script averages over energy, so counts and shares are approximate.", "A shell's centre is the mean energy of the middle 80% of its filled states, over all its element's atoms, and its marks are the means around their 10% and 90% points. Its count includes its share of the bonds, so a formally empty shell has one too.", "Energies are from the valence-band top, and states are counted down to −12 eV, or −17 for C 2p, P 3p and S 3p. A shell may have gaps between its marks, so its centre is a mean and needn't be a level. Weight in a distant band can pull a mark far out, and the centre too.", "The shares of the highest filled and the lowest empty state are means over any states that are degenerate with them. Those within 0.3 eV can differ, since a flatter band nearby can outweigh that state.", "The rest of the states lies in shells that aren't named, such as most elements' outer s, or in no orbital, as between the atoms. Most metals' empty p shells aren't projected on, so their neighbours' counts and shares take in part of that weight.", "These states are calculated without spin–orbit coupling, which would split Pt 5d.", "The remaining notes are on the crystal's structure and ground state.", "In a crystal of molecules, the gap in r²SCAN+rVV10 was typically 35 to 45% narrower than by G₀W₀ in our tests."], "structure": {"cell": {"a": 8.609, "b": 9.237, "c": 11.064, "alpha": 97, "beta": 103.17, "gamma": 116.78}, "sites": [["Pt", "1a", 0, 0, 0], ["C", "2i", 0.1283, 0.2949, 0.2881], ["C", "2i", 0.1505, 0.1863, 0.3761], ["C", "2i", 0.1707, 0.4285, 0.0752], ["C", "2i", 0.1902, 0.0449, 0.9142], ["C", "2i", 0.2029, 0.7011, 0.5391], ["C", "2i", 0.2437, 0.4597, 0.9625], ["C", "2i", 0.2627, 0.8521, 0.2108], ["C", "2i", 0.2936, 0.8159, 0.3306], ["C", "2i", 0.3061, 0.0696, 0.8601], ["C", "2i", 0.3937, 0.8917, 0.149], ["C", "2i", 0.4051, 0.1291, 0.6721], ["C", "2i", 0.4251, 0.3142, 0.1949], ["C", "2i", 0.4379, 0.1016, 0.7953], ["C", "2i", 0.4389, 0.5103, 0.7188], ["C", "2i", 0.4632, 0.8298, 0.3895], ["P", "2i", 0.185, 0.2616, 0.1417], ["H", "2i", 0.0145, 0.7334, 0.7449], ["H", "2i", 0.0243, 0.39, 0.0467], ["H", "2i", 0.0679, 0.0535, 0.3254], ["H", "2i", 0.0919, 0.6503, 0.5803], ["H", "2i", 0.1065, 0.2051, 0.459], ["H", "2i", 0.1346, 0.8486, 0.1647], ["H", "2i", 0.1897, 0.3436, 0.8891], ["H", "2i", 0.2076, 0.5443, 0.9178], ["H", "2i", 0.2135, 0.429, 0.3369], ["H", "2i", 0.24, 0.6053, 0.5152], ["H", "2i", 0.2413, 0.5433, 0.1533], ["H", "2i", 0.2743, 0.119, 0.6249], ["H", "2i", 0.2935, 0.2168, 0.4123], ["H", "2i", 0.2991, 0.4901, 0.6951], ["H", "2i", 0.3198, 0.8124, 0.6092], ["H", "2i", 0.3658, 0.9186, 0.0561], ["H", "2i", 0.3931, 0.5194, 0.9951], ["H", "2i", 0.4273, 0.2166, 0.2413], ["H", "2i", 0.4416, 0.4142, 0.7661], ["H", "2i", 0.4576, 0.2915, 0.1071], ["H", "2i", 0.467, 0.4886, 0.6288], ["H", "2i", 0.4942, 0.8099, 0.4843], ["S", "2i", 0.1137, 0.7516, 0.3969]], "relaxed_in": "r²SCAN+rVV10", "starting_structure": "a measured one from the Crystallography Open Database"}, "values": {"filled_shells": {"Pt 5d": {"electrons_per_atom": 8.7, "centre_eV": -2.81, "lower_mark_eV": -6.3, "upper_mark_eV": -0.9}, "C 2p": {"electrons_per_atom": 3.3, "centre_eV": -5.58, "lower_mark_eV": null, "upper_mark_eV": -2.0}, "P 3p": {"electrons_per_atom": 2.9, "centre_eV": null, "lower_mark_eV": null, "upper_mark_eV": -1.8}, "H 1s": {"electrons_per_atom": 0.7, "centre_eV": -5.94, "lower_mark_eV": -10.5, "upper_mark_eV": -3.6}, "S 3p": {"electrons_per_atom": 4.1, "centre_eV": -3.64, "lower_mark_eV": -8.8, "upper_mark_eV": -0.6}}, "shares_within_0.3_eV_of_the_valence_band_top_percent": {"C 2p": 66, "S 3p": 22, "Pt 5d": 7, "H 1s": 2, "P 3p": 2, "the rest": 1}, "shares_within_0.3_eV_of_the_conduction_band_bottom_percent": {"C 2p": 74, "P 3p": 5, "S 3p": 3, "H 1s": 3, "the rest": 15}, "shares_of_the_highest_filled_state_percent": {"C 2p": 68, "S 3p": 19, "Pt 5d": 11, "H 1s": 1, "the rest": 1}, "shares_of_the_lowest_empty_state_percent": {"C 2p": 73, "P 3p": 6, "H 1s": 3, "S 3p": 2, "the rest": 17}}, "ground_state": {"method": "r²SCAN+rVV10", "program": "our DFT code", "energy_above_hull_meV_per_atom": 147, "magnetic_order": "none"}, "notes_on_the_results": {"notes": ["Part of P 3p lies far down, among the s bands, which pull its lower mark down to −12.6 eV, and can pull its centre too, which comes out at −5.20 eV, so neither is given as a value.", "Part of C 2p lies far down, among the s bands, which pull its lower mark down to −10.9 eV, so that isn't given as a value.", "The remaining notes are on the crystal's structure and ground state.", "Its volume ends 5% smaller than in the measured structure from which it began. The calculation leaves out thermal and zero-point expansion.", "The crystal's relaxation began in space group P1 with 79 atoms in the primitive cell, and ended within 0.03 Å of the higher symmetry of space group P-1."]}, "run_times": {"this_property": ["Our DFT code, r²SCAN+rVV10 single point with density of states (79 atoms, 48 k-points, 336-point k-mesh for the density of states): 7.2 min on 16 vCPUs (AMD EPYC)."]}}